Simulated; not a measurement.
{"formula": "K3Ag4F12", "space_group": "Im-3", "property": "Bader charges", "method": {"name": "r²SCAN, with Bader's analysis of the density", "program": "our DFT code", "known_error": "In our tests on over 100 crystals, our DFT code's and VASP's mean charges of an element differed by 0.01 e in the median, and by about 0.3 e at most, in perchlorates, where our DFT code's match a calculation with all the electrons."}, "notes": ["A Bader charge is not an oxidation state: in a salt it's usually smaller, and in an alloy it also counts how the atoms share the space.", "Our own script averages the atoms' charges, and gives any maximum of the density on a bond between two like atoms of a non-metal or metalloid to those atoms.", "Electrons between the atoms, as in an electride, count as an atom's unless the density has a maximum there."], "caution": "The crystal's structure or ground state is in some doubt; see the notes after the results.", "values": {"mean_charges_e": {"K": 0.91, "Ag": 1.33, "F": -0.67}, "mean_basin_volumes_Å3": {"K": 19.4, "Ag": 13.8, "F": 14.8}}, "structure": {"cell": {"a": 8.51}, "sites": [["K", "6b", 0, 0.5, 0.5], ["Ag", "8c", 0.25, 0.25, 0.25], ["F", "24g", 0, 0.2537, 0.2669]], "relaxed_in": "r²SCAN", "starting_structure": "a calculated one from the Alexandria database"}, "ground_state": {"method": "r²SCAN", "program": "our DFT code", "energy_above_hull_meV_per_atom": 3, "magnetic_order": "none"}, "notes_on_the_results": {"notes": ["The basins leave out 5% of the cell, where the density is under 0.001 electrons per bohr³.", "The remaining notes are on the crystal's structure and ground state.", "By the formula's charges, there are holes on its Ag or its anions, which r²SCAN may spread too far. So the real crystal may have moments or a gap, as most other salts with such holes do in our calculations."]}, "run_times": {"this_property": ["Our DFT code, r²SCAN single point with Bader charges (19 atoms, 256 k-points): 20 s on 4 vCPUs (Intel Xeon)."]}}